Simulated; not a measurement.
{"formula": "MgFeBr4", "space_group": "C2/m", "property": "magnetic ground state among collinear orders", "method": {"name": "r²SCAN+U+rVV10 (U = 2.5 eV on Fe)", "program": "dft", "known_error": "On oxides and halides with a U in our tests, it told rightly whether a magnet has a net moment or is an antiferromagnet in 158 of 184, missed measured ordered moments by 0.3 μB on average, and gave an order to 10 of 11 that really have none. Its competing phases and elements may have used any of our builds. Put on one zero, their energies agreed within 0.13 meV per atom in nine of ten, but about one magnetic run in fifty ended in another state."}, "notes": ["The moments are spins alone, and a site's is that within a sphere whose radius is about 0.4 of its atom's shortest bond.", "A label such as Br1 counts that element's sites, in the structure's order.", "In our tests on five chlorides and bromides, the gap in r²SCAN with a U was up to 1.5 eV too narrow.", "With a U, an order of the d orbitals can distort a crystal far more than it really does."], "caution": "Some of these results are doubtful; see the notes after them.", "structure": {"cell": {"a": 6.613, "b": 3.777, "c": 12.706, "beta": 100.27}, "sites": [["Mg", "2a", 0, 0, 0], ["Fe", "2d", 0, 0.5, 0.5], ["Br", "4i", 0.2059, 0, 0.6186], ["Br", "4i", 0.3744, 0, 0.1208]], "relaxed_in": "r²SCAN+U+rVV10 (U = 2.5 eV on Fe)", "starting_structure": "a calculated one, made by putting other elements into a structure from the Materials Project or the Crystallography Open Database and relaxing it with the learned potential PET-OMat"}, "values": {"magnetic_order": "ferromagnetic", "kind_of_order_is_decided_in_this_method": false, "net_moment_μB_per_formula_unit": 4.0, "magnetisation_T": 0.3, "site_moments_μB": {"Fe": 3.65, "Br1": 0.09}, "list_of_orders": [{"order": "spins opposed in none of the Fe–Fe pairs at 3.78 Å, none at 3.81 Å, none at 6.61 Å and all at 12.69 Å", "energy_meV_per_magnetic_atom": 0.0}, {"order": "spins opposed in none of the Fe–Fe pairs at 3.78 Å, none at 3.81 Å, none at 6.61 Å and half at 12.69 Å", "energy_meV_per_magnetic_atom": 0.0}, {"order": "parallel spins", "energy_meV_per_magnetic_atom": 0}, {"order": "spins opposed in all of the Fe–Fe pairs at 3.78 Å, half at 3.81 Å, none at 6.61 Å and half at 12.69 Å", "energy_meV_per_magnetic_atom": 0.1}]}, "ground_state": {"method": "r²SCAN+U+rVV10", "program": "dft", "energy_above_hull_meV_per_atom": 1}, "notes_on_the_results": {"notes": ["By their coarse meshes of k-points, the list's energies can be several meV off.", "The lowest orders that were compared lie within 1 meV per magnetic atom of each other, so in this method the crystal would order only below about 10 K, if at all, unless other pairs of spins couple more strongly.", "The crystal's structure is within 0.1 Å of space group R-3m.", "The crystal's relaxation began in space group R-3m with 6 atoms in the primitive cell, and didn't keep that symmetry.", "The magnetic order is undecided, since the lowest states are too close to rank with confidence. One of them has opposed spins and no net moment, and the values are for another.", "This is the lowest state found from 12 collinear starts. The list's distances and energies, per Fe, are from rougher runs with fewer k-points, on the structure relaxed from parallel spins. With the full k-points, and relaxed only where that promised a gain, the best other state lies within 0.1 meV per Fe of it. In the rougher runs, an opposed order at +1.1 meV per Fe has a gap in r²SCAN+U+rVV10 that is 0.35 eV wider than parallel spins'. The list leaves out further states, from +0.2 up.", "The electrons with a U may settle in several states, and this is the lowest that a search found in this cell. The orbitals with a U have less symmetry than the starting structure, and the atoms were free to follow. A run that starts from free atoms' orbitals, with high parallel spins, ends instead in a metal. That lies 107 meV per atom above the lowest state that a search of the orbitals finds, with both on a starting guess that a learned potential had relaxed and DFT hadn't."]}}